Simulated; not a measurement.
{"material": "La(001) on Ta₂O₅(100) (B-type pentoxide structure)", "family": "metal films on ceramics with which they would react", "design": {"metal": "La(001)", "substrate": "Ta2O5(100)"}, "interface": "La(001) on Ta₂O₅(100) (B-type pentoxide structure)", "metal_structure": "fcc", "model": "A clean film on a clean face, at 0 K. It is strained to a common cell with at least six of its atoms to a layer, and never to a smaller one or a multiple of that, even where the two lattices match, so it usually meets the face at many different sites. The work of adhesion is the work to part them, or twice the metal's surface energy if that is less. The contact angle follows from it by the Young–Dupré equation.", "method": "r²SCAN+rVV10 with PAW at 450 eV, in the DFT code. The learned potential PET-MAD searched for the face's reconstruction and the film's placing, and DFT relaxed the lowest that it found, with the ceramic's lower half held and the film's outer layers rigid. There is no dipole correction. Each material's crystal and surface energy, and an insulator's band edges, were calculated once beforehand, and aren't among this design's timed runs.", "check_against_measurements": {"summary": "This method failed its check. On 45 pairs that would react, changes in the work of adhesion were 1.3 J/m² from those of liquid drops, mostly read at second hand, where 0.45 was allowed and predicting none gives 0.94. Under half of the large changes had the right sign. The drops' works were divided by 0.78, for temperature. A real drop lies on the products of its reaction, while this film lies on the unreacted crystal. The angle was not scored, and the height and any barrier are unchecked.", "properties": {}}, "warnings": ["A barrier below about 1 eV may be no barrier at all, since r²SCAN's Fermi level stops near its own conduction edge, which lies up to 0.8 eV below HSE06's.", "There is no Hubbard U, and no spin unless the metal is a magnet, so electrons that pass to the oxide's cations are poorly described."], "work_of_adhesion_J_per_m2": 1.68, "work_to_part_J_per_m2": 2.28, "work_to_part_before_sides_relax_J_per_m2": 4.35, "work_to_part_by_PET_MAD_J_per_m2": 1.57, "given_back_as_sides_relax_J_per_m2": {"film": 0.3, "ceramic": 1.77}, "contact_angle_degrees": 0, "metal_surface_energy_J_per_m2": 0.84, "ceramic_surface_energy_mean_of_both_faces_J_per_m2": 1.26, "first_layer_above_highest_ceramic_atom_angstrom": 0.62, "first_layer_to_nearest_ceramic_atom": {"La–O": {"least_angstrom": 2.3, "mean_angstrom": 2.36, "film_atoms": 10, "film_atoms_near_the_least": 10, "near_means_within_angstrom": 0.35}, "La–Ta": {"least_angstrom": 3.2, "mean_angstrom": 3.41, "film_atoms": 10, "film_atoms_near_the_least": 10, "near_means_within_angstrom": 0.35}}, "in_the_top_angstrom_of_a_cell_of_the_bare_face": "4 O and 2 Ta", "area_angstrom2": 133.6, "film_principal_strains": [0.0246, -0.0471], "angle_as_laid_between_film_shortest_in_plane_bond_and_face_shortest_repeat_degrees": 37.2, "k_mesh": [4, 2, 1], "electron_barrier_with_HSE06_edges_eV": 0.39, "ceramic_HSE06_gap_on_its_mesh_eV": 4.79, "barrier_range_over_the_middle_atoms_eV": 0.84, "barrier_definition": "The bulk's HSE06 conduction edge, lined up on the electrostatic potential at the slab's middle atoms, less the slab's r²SCAN+rVV10 Fermi level. The range is the span of those atoms' line-ups. That span is between single sites of a thin, relaxed slab, and isn't the mean's error. In 173 test designs the innermost atoms alone moved the mean by at most about 0.25 eV.", "bulk_HSE06_and_r2SCAN_edges_seconds_on_16_CPUs": 100, "crystals": ["Ta₂O₅ is indexed in C2/c, with a = 12.782 Å, b = 4.846 Å, c = 5.512 Å, β = 104.2°, as DFT relaxed it. It started from the Crystallography Open Database's entry 1528678, of Nb2O5, which PET-MAD relaxed first."], "structure_relaxed_by_PET_MAD": {"cell_angstrom": [[4.846, 5.512, 0.0], [-14.537, 11.024, 0.0], [0.0, 0.0, 32.482]], "elements": ["O", "O", "O", "O", "O", "O", "O", "O", "O", "O", "Ta", "Ta", "Ta", "Ta", "Ta", "Ta", "Ta", "Ta", "Ta", "Ta", "O", "O", "O", "O", "O", "O", "O", "O", "O", "O", "O", "O", "O", "O", "O", "O", "O", "O", "O", "O", "O", "O", "O", "O", "O", "O", "O", "O", "O", "O", "Ta", "Ta", "Ta", "Ta", "Ta", "Ta", "Ta", "Ta", "Ta", "Ta", "O", "O", "O", "O", "O", "O", "O", "O", "O", "O", "O", "O", "O", "O", "O", "O", "O", "O", "O", "O", "Ta", "Ta", "Ta", "Ta", "Ta", "Ta", "Ta", "Ta", "Ta", "Ta", "O", "O", "O", "O", "O", "O", "O", "O", "O", "O", "O", "O", "O", "O", "O", "O", "O", "O", "O", "O", "O", "O", "O", "O", "O", "O", "O", "O", "O", "O", "Ta", "Ta", "Ta", "Ta", "Ta", "Ta", "Ta", "Ta", "Ta", "Ta", "O", "O", "O", "O", "O", "O", "O", "O", "O", "O", "La", "La", "La", "La", "La", "La", "La", "La", "La", "La", "La", "La", "La", "La", "La", "La", "La", "La", "La", "La", "La", "La", "La", "La", "La", "La", "La", "La", "La", "La", "La", "La", "La", "La", "La", "La", "La", "La", "La", "La"], "positions_angstrom": [[-9.545, 11.454, 5.5], [-4.699, 5.942, 5.5], [-4.699, 11.454, 5.5], [0.146, 0.429, 5.5], [0.146, 5.942, 5.5], [-9.835, 8.697, 5.5], [-0.143, 8.697, 5.5], [-4.989, 8.697, 5.5], [-9.835, 14.21, 5.5], [-0.143, 3.185, 5.5], [-8.612, 15.458, 6.303], [-3.766, 9.945, 6.303], [-8.612, 9.945, 6.303], [1.08, 4.433, 6.303], [-3.766, 4.433, 6.303], [-5.924, 12.701, 6.302], [-1.078, 7.189, 6.302], [-5.924, 7.189, 6.302], [-10.769, 12.701, 6.302], [-1.078, 1.677, 6.302], [-7.401, 13.951, 6.341], [-2.555, 8.439, 6.341], [-7.401, 8.439, 6.341], [2.29, 2.927, 6.341], [-2.555, 2.927, 6.341], [-11.979, 11.194, 6.339], [-7.133, 5.682, 6.339], [-7.133, 11.194, 6.339], [2.558, 5.682, 6.339], [-2.287, 5.682, 6.339], [-9.205, 15.554, 8.094], [-4.359, 10.042, 8.094], [-9.205, 10.042, 8.094], [0.487, 4.53, 8.094], [-4.359, 4.53, 8.094], [-5.333, 12.797, 8.094], [-0.487, 7.285, 8.094], [-5.333, 7.285, 8.094], [-10.179, 12.797, 8.094], [-0.487, 1.773, 8.094], [-11.836, 9.157, 9.439], [-2.145, 9.157, 9.439], [-6.991, 9.157, 9.439], [2.701, 3.645, 9.439], [-2.145, 3.645, 9.439], [-7.547, 11.913, 9.439], [-2.701, 6.401, 9.439], [-7.547, 6.401, 9.439], [-12.393, 11.913, 9.439], [2.145, 6.401, 9.439], [-6.042, 13.141, 9.828], [-1.196, 7.629, 9.828], [-6.042, 7.629, 9.828], [-10.888, 13.141, 9.828], [-1.196, 2.117, 9.828], [-13.341, 10.385, 9.827], [-3.649, 10.385, 9.827], [-8.495, 10.385, 9.827], [1.196, 4.873, 9.827], [-3.649, 4.873, 9.827], [-5.196, 11.344, 10.637], [-0.35, 5.832, 10.637], [-5.196, 5.832, 10.637], [-10.042, 11.344, 10.637], [-0.35, 0.32, 10.637], [-9.341, 14.1, 10.637], [-4.496, 8.588, 10.637], [-9.341, 8.588, 10.637], [0.35, 3.076, 10.637], [0.35, 8.588, 10.637], [-6.924, 13.023, 11.773], [-2.075, 7.513, 11.79], [-6.923, 7.508, 11.784], [-11.761, 13.034, 11.78], [-2.066, 2.006, 11.789], [-12.462, 10.278, 11.777], [-2.777, 10.264, 11.784], [-7.622, 10.266, 11.78], [2.082, 4.769, 11.784], [-2.772, 4.762, 11.787], [-6.066, 11.215, 12.538], [-1.214, 5.709, 12.541], [-6.062, 5.698, 12.526], [-10.909, 11.215, 12.53], [3.642, 5.706, 12.532], [-8.477, 13.968, 12.522], [-3.645, 8.457, 12.529], [-8.481, 8.458, 12.534], [1.213, 2.955, 12.521], [-3.632, 2.952, 12.532], [-9.972, 9.702, 12.98], [-5.135, 4.174, 12.975], [-5.137, 9.689, 12.978], [-9.958, 15.216, 12.986], [-0.28, 4.183, 12.979], [-9.409, 12.457, 12.987], [-4.573, 6.932, 12.979], [-4.579, 12.452, 12.976], [0.298, 1.431, 12.979], [0.293, 6.936, 12.975], [-7.715, 14.33, 14.285], [-3.006, 8.792, 14.346], [-7.819, 8.769, 14.338], [1.92, 3.34, 14.309], [-2.98, 3.312, 14.34], [-6.773, 11.542, 14.315], [-1.858, 6.056, 14.346], [-6.76, 6.01, 14.323], [-11.584, 11.594, 14.323], [3.004, 6.085, 14.346], [-9.297, 16.183, 16.037], [-4.657, 10.57, 16.162], [-9.364, 10.633, 16.007], [0.338, 5.146, 16.173], [-4.604, 5.082, 16.193], [-10.096, 7.818, 16.065], [-0.291, 7.873, 16.175], [-5.236, 7.794, 16.099], [-9.878, 13.494, 16.036], [-0.198, 2.425, 16.141], [-8.231, 14.566, 16.066], [-3.686, 8.882, 16.091], [-8.529, 8.862, 16.08], [1.388, 3.506, 16.09], [-3.561, 3.434, 16.119], [-6.264, 11.634, 16.13], [-1.265, 6.194, 16.132], [-6.217, 6.107, 16.112], [-10.834, 11.834, 16.036], [3.696, 6.26, 16.081], [-7.605, 12.853, 16.982], [-2.739, 7.315, 16.9], [-7.637, 7.249, 16.915], [-12.272, 12.95, 16.911], [2.24, 7.383, 16.903], [-11.728, 10.185, 16.96], [-2.255, 10.029, 16.92], [-7.089, 10.008, 16.952], [2.774, 4.677, 16.914], [-2.155, 4.597, 16.922], [-13.224, 16.962, 18.659], [-10.612, 14.35, 18.57], [-6.269, 13.882, 18.788], [-3.854, 11.232, 18.622], [-15.858, 19.614, 18.666], [-10.837, 19.717, 18.66], [-7.939, 17.077, 18.802], [-3.7, 16.625, 18.675], [-1.5, 13.962, 18.728], [-13.292, 22.371, 18.68], [-13.221, 20.183, 21.454], [-10.971, 17.255, 21.442], [-7.661, 15.561, 21.546], [-4.028, 14.047, 21.437], [-1.934, 11.103, 21.45], [-15.307, 17.051, 21.432], [-12.913, 14.162, 21.538], [-9.709, 12.329, 21.318], [-6.156, 10.956, 21.565], [-3.875, 7.914, 21.549], [-12.956, 17.332, 24.366], [-10.048, 15.127, 24.366], [-7.141, 12.922, 24.366], [-4.234, 10.717, 24.366], [-15.863, 19.537, 24.366], [-10.533, 20.088, 24.366], [-7.626, 17.883, 24.366], [-4.718, 15.678, 24.366], [-1.811, 13.473, 24.366], [-13.44, 22.293, 24.366], [-13.198, 19.812, 26.982], [-10.291, 17.607, 26.982], [-7.383, 15.402, 26.982], [-4.476, 13.198, 26.982], [-1.568, 10.993, 26.982], [-15.621, 17.056, 26.982], [-12.714, 14.851, 26.982], [-9.806, 12.646, 26.982], [-6.899, 10.441, 26.982], [-3.991, 8.236, 26.982]]}, "structure_relaxed_by_DFT": {"cell_angstrom": [[4.846, 5.512, 0.0], [-14.537, 11.024, 0.0], [0.0, 0.0, 32.482]], "elements": ["O", "O", "O", "O", "O", "O", "O", "O", "O", "O", "Ta", "Ta", "Ta", "Ta", "Ta", "Ta", "Ta", "Ta", "Ta", "Ta", "O", "O", "O", "O", "O", "O", "O", "O", "O", "O", "O", "O", "O", "O", "O", "O", "O", "O", "O", "O", "O", "O", "O", "O", "O", "O", "O", "O", "O", "O", "Ta", "Ta", "Ta", "Ta", "Ta", "Ta", "Ta", "Ta", "Ta", "Ta", "O", "O", "O", "O", "O", "O", "O", "O", "O", "O", "O", "O", "O", "O", "O", "O", "O", "O", "O", "O", "Ta", "Ta", "Ta", "Ta", "Ta", "Ta", "Ta", "Ta", "Ta", "Ta", "O", "O", "O", "O", "O", "O", "O", "O", "O", "O", "O", "O", "O", "O", "O", "O", "O", "O", "O", "O", "O", "O", "O", "O", "O", "O", "O", "O", "O", "O", "Ta", "Ta", "Ta", "Ta", "Ta", "Ta", "Ta", "Ta", "Ta", "Ta", "O", "O", "O", "O", "O", "O", "O", "O", "O", "O", "La", "La", "La", "La", "La", "La", "La", "La", "La", "La", "La", "La", "La", "La", "La", "La", "La", "La", "La", "La", "La", "La", "La", "La", "La", "La", "La", "La", "La", "La", "La", "La", "La", "La", "La", "La", "La", "La", "La", "La"], "positions_angstrom": [[-9.545, 11.454, 5.5], [-4.699, 5.942, 5.5], [-4.699, 11.454, 5.5], [0.146, 0.429, 5.5], [0.146, 5.942, 5.5], [-9.835, 8.697, 5.5], [-0.143, 8.697, 5.5], [-4.989, 8.697, 5.5], [-9.835, 14.21, 5.5], [-0.143, 3.185, 5.5], [-8.612, 15.458, 6.303], [-3.766, 9.945, 6.303], [-8.612, 9.945, 6.303], [1.08, 4.433, 6.303], [-3.766, 4.433, 6.303], [-5.924, 12.701, 6.302], [-1.078, 7.189, 6.302], [-5.924, 7.189, 6.302], [-10.769, 12.701, 6.302], [-1.078, 1.677, 6.302], [-7.401, 13.951, 6.341], [-2.555, 8.439, 6.341], [-7.401, 8.439, 6.341], [2.29, 2.927, 6.341], [-2.555, 2.927, 6.341], [-11.979, 11.194, 6.339], [-7.133, 5.682, 6.339], [-7.133, 11.194, 6.339], [2.558, 5.682, 6.339], [-2.287, 5.682, 6.339], [-9.205, 15.554, 8.094], [-4.359, 10.042, 8.094], [-9.205, 10.042, 8.094], [0.487, 4.53, 8.094], [-4.359, 4.53, 8.094], [-5.333, 12.797, 8.094], [-0.487, 7.285, 8.094], [-5.333, 7.285, 8.094], [-10.179, 12.797, 8.094], [-0.487, 1.773, 8.094], [-11.836, 9.157, 9.439], [-2.145, 9.157, 9.439], [-6.991, 9.157, 9.439], [2.701, 3.645, 9.439], [-2.145, 3.645, 9.439], [-7.547, 11.913, 9.439], [-2.701, 6.401, 9.439], [-7.547, 6.401, 9.439], [-12.393, 11.913, 9.439], [2.145, 6.401, 9.439], [-6.042, 13.141, 9.828], [-1.196, 7.629, 9.828], [-6.042, 7.629, 9.828], [-10.888, 13.141, 9.828], [-1.196, 2.117, 9.828], [-13.341, 10.385, 9.827], [-3.649, 10.385, 9.827], [-8.495, 10.385, 9.827], [1.196, 4.873, 9.827], [-3.649, 4.873, 9.827], [-5.196, 11.344, 10.637], [-0.35, 5.832, 10.637], [-5.196, 5.832, 10.637], [-10.042, 11.344, 10.637], [-0.35, 0.32, 10.637], [-9.341, 14.1, 10.637], [-4.496, 8.588, 10.637], [-9.341, 8.588, 10.637], [0.35, 3.076, 10.637], [0.35, 8.588, 10.637], [-6.977, 12.99, 11.711], [-2.066, 7.525, 11.746], [-6.879, 7.532, 11.762], [-11.829, 12.994, 11.734], [-2.052, 1.994, 11.742], [-12.472, 10.297, 11.701], [-2.758, 10.275, 11.739], [-7.595, 10.297, 11.763], [2.056, 4.738, 11.748], [-2.76, 4.773, 11.733], [-6.052, 11.289, 12.62], [-1.238, 5.765, 12.547], [-6.061, 5.734, 12.534], [-10.949, 11.224, 12.518], [3.546, 5.708, 12.52], [-8.472, 13.983, 12.511], [-3.639, 8.503, 12.544], [-8.402, 8.528, 12.593], [1.151, 2.944, 12.558], [-3.622, 2.993, 12.536], [-9.922, 9.776, 12.897], [-5.074, 4.234, 13.03], [-5.114, 9.729, 13.031], [-9.892, 15.323, 12.939], [-0.204, 4.27, 13.017], [-9.576, 12.591, 13.296], [-4.562, 6.967, 13.008], [-4.554, 12.503, 12.924], [0.022, 1.595, 13.468], [0.266, 6.995, 13.035], [-7.465, 14.492, 13.935], [-2.867, 8.869, 14.261], [-7.906, 8.86, 14.366], [2.208, 3.314, 14.043], [-2.729, 3.338, 14.178], [-6.702, 11.744, 14.33], [-1.917, 6.111, 14.304], [-6.809, 6.104, 14.262], [-11.663, 11.426, 14.344], [2.8, 5.901, 14.343], [-8.897, 16.895, 15.893], [-4.664, 10.91, 16.028], [-9.339, 11.019, 15.811], [0.576, 5.733, 16.11], [-4.49, 5.538, 16.186], [-10.753, 8.751, 15.905], [-0.042, 8.396, 16.039], [-5.134, 8.175, 16.217], [-9.093, 14.219, 15.805], [0.402, 3.062, 15.993], [-7.538, 15.459, 15.623], [-3.625, 9.336, 15.951], [-8.855, 9.056, 16.132], [1.916, 4.378, 15.668], [-3.318, 4.006, 15.902], [-6.403, 11.886, 16.267], [-1.042, 6.765, 15.906], [-6.128, 6.54, 15.977], [-10.295, 12.593, 15.436], [4.137, 6.979, 15.518], [-7.599, 12.807, 17.416], [-2.477, 7.816, 16.758], [-7.621, 7.573, 16.723], [-11.517, 13.896, 16.393], [2.788, 8.048, 16.519], [-12.428, 10.06, 17.709], [-2.204, 10.442, 16.776], [-7.239, 10.217, 16.775], [3.234, 5.503, 16.697], [-2.015, 5.196, 16.776], [-12.67, 17.768, 18.29], [-9.912, 15.01, 17.93], [-6.238, 13.984, 18.849], [-3.77, 11.657, 18.394], [-15.559, 20.187, 18.387], [-10.23, 20.526, 18.132], [-7.71, 17.959, 17.897], [-4.18, 16.81, 18.406], [-1.434, 14.419, 18.511], [-13.104, 22.946, 18.478], [-12.796, 20.488, 21.429], [-10.058, 18.16, 21.267], [-7.134, 16.121, 21.68], [-4.03, 13.977, 21.708], [-1.203, 11.825, 21.447], [-15.291, 17.636, 21.337], [-12.317, 15.334, 21.288], [-9.484, 13.241, 21.581], [-6.49, 11.177, 21.611], [-3.511, 8.96, 21.453], [-12.576, 18.029, 23.976], [-9.669, 15.824, 23.976], [-6.761, 13.619, 23.976], [-3.854, 11.414, 23.976], [-15.484, 20.234, 23.976], [-10.153, 20.785, 23.976], [-7.246, 18.58, 23.976], [-4.338, 16.375, 23.976], [-1.431, 14.17, 23.976], [-13.061, 22.99, 23.976], [-12.818, 20.51, 26.592], [-9.911, 18.305, 26.592], [-7.004, 16.1, 26.592], [-4.096, 13.895, 26.592], [-1.189, 11.69, 26.592], [-15.241, 17.753, 26.592], [-12.334, 15.548, 26.592], [-9.426, 13.344, 26.592], [-6.519, 11.139, 26.592], [-3.612, 8.934, 26.592]]}, "work_of_adhesion_is_capped": "The calculated work to part is larger than the metal's own work of cohesion, so the work of adhesion is the latter. The work to part is the interface's, and a margin of under about 0.1 J/m² doesn't settle which would break first.", "notes_on_the_results": {"warnings": ["The ceramic's top, from which the height is taken, is at its highest O, and 0.83 Å above the bare face's. Of the atoms in its outer 1 Å, 4 of 20 O have risen by 0.14 to 0.83 Å, 1 of 10 Ta has risen by 0.19 Å, 12 of 20 O have sunk by 0.11 to 0.49 Å and 8 of 10 Ta have sunk by 0.10 to 0.64 Å. The rest have kept their heights within 0.1 Å.", "Relaxed from where they part, the two sides would give 2.42 J/m². The work to part is less, since a side lies lower when it's relaxed as it was first made.", "By PET-MAD's energies of known phases, these two would react, by 0.87 eV an atom. This is their contact before any new phase has grown."]}, "run_times": ["search of a film's placings with PET-MAD (180 atoms): 205 s on 16 vCPUs (AMD EPYC).", "r²SCAN+rVV10 relaxation of a slab, 9 runs (40 to 180 atoms): 108 to 5,310 s each on 16 vCPUs (AMD EPYC, Intel Xeon).", "r²SCAN+rVV10 levels of a slab (180 atoms): 216 s on 16 vCPUs (AMD EPYC)."]}